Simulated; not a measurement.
{"formula": "YAlS3", "space_group": "Ama2", "property": "band gap under pressure", "method": {"name": "r²SCAN+rVV10, from cells of slightly less and more volume with the shape and atoms relaxed, at 0 K", "program": "dft", "known_error": "In our tests of r²SCAN on nine mostly stiff crystals without moments, the gap's dE/d ln V was on average 1.0 eV from the measured one and its dE/dP 7 meV per GPa, though a soft crystal's error per GPa can be many times that."}, "notes": ["Its molecules, chains or layers are only weakly bound to one another, so the modulus, and any slope per GPa, is rough.", "The remaining notes are on the crystal's structure and ground state.", "The gap in r²SCAN+rVV10 is typically 20 to 30% too narrow, by our tests."], "caution": "Some of these results are doubtful; see the notes after them.", "values": {"gap_slope_with_pressure_meV_per_GPa": -200, "gap_slope_with_log_volume_eV": 4.12, "least_direct_gap_slope_with_log_volume_eV": 4.27, "hydrostatic_bulk_modulus_GPa": 20.6}, "structure": {"cell": {"a": 3.864, "b": 20.73, "c": 6.327}, "sites": [["Y", "4b", 0.25, 0.17, 0], ["Al", "4b", 0.25, 0.3828, 0.0651], ["S", "4b", 0.25, 0.0735, 0.7008], ["S", "4b", 0.25, 0.2833, 0.2273], ["S", "4b", 0.25, 0.3883, 0.7163]], "relaxed_in": "r²SCAN+rVV10", "starting_structure": "a calculated one from the Alexandria database"}, "ground_state": {"method": "r²SCAN+rVV10", "program": "dft", "energy_above_hull_meV_per_atom": 65, "band_gap_eV": 2.68, "magnetic_order": "none"}, "notes_on_the_results": {"notes": ["With 2% less and more volume (steps of 0.02 in ln V), and the shape and atoms relaxed, the pressure changes by +0.46 and −0.36 GPa, which is a bulk modulus of 20.6 GPa. Each 1% of volume changes a by 0.05%, b by 0.76% and c by 0.19%.", "The r²SCAN+rVV10 gap changes by −85 meV when squeezed and by +80 meV when stretched, so dE/d ln V is 4.12 eV and dE/dP is −200.2 meV per GPa.", "The least direct gap changes by −87 meV when squeezed and by +83 meV when stretched, so its dE/d ln V is 4.27 eV and its dE/dP is −207.2 meV per GPa.", "In this method a strain lowers the structure's energy, so it is mechanically unstable, and these results are for it with its symmetry kept."]}, "run_times": {"this_property": ["r²SCAN+rVV10 relaxation in a fixed cell, 8 runs (10 atoms, 144 k-points): from 6 s (1 step) to 31 s (6 steps) on 16 vCPUs (Intel Xeon), summing to 2.2 min.", "r²SCAN+rVV10 single point with band energies, 3 runs (10 atoms, 36 k-points): from 19 s (bands at 39 k-points) to 19 s (bands at 40 k-points) on 4 vCPUs (Intel Xeon), summing to 57 s.", "Together these used 39 vCPU-minutes."]}}